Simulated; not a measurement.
{"formula": "Ba2In2O5", "space_group": "Ima2", "property": "point defect", "of": {"defect": "La on Ba's site"}, "method": {"name": "HSE06 supercell at one k-point, with the atoms held where r²SCAN left them after a search in PBEsol, and corrected for its size", "program": "VASP 6.6.1, with our DFT code for the band gap and the permittivities, and pydefect 0.10.1 for the correction", "known_error": "Twenty donors' levels were 0.13 eV from measured ones on average, but the eight deeper than 0.1 eV were 0.3 off and the worst 1.2."}, "notes": ["Charges from +1 to −1 were calculated, in a supercell of 90 atoms whose images lie 12.6 Å apart. There, at one mean-value k-point, away from Γ, VASP relaxed eight defect structures with PBEsol, and then, with r²SCAN, the best at each charge that the defect held. A relaxation stops, often at its first step in the second functional, once it is predicted to gain under 4 meV more in the first or 8 meV in the second, and that gain is counted. One that runs out of steps may have up to 50 meV left. The size correction (after Kumagai and Oba) uses a static permittivity of 13.0 to 16.7 by axis.", "Only the nearest neighbours are listed, so longer bonds may be left out.", "A shallow level's depth isn't the hybrid's own, since the model takes its mass and permittivity from the study in r²SCAN.", "The remaining notes are on the crystal's structure and ground state.", "The gap of an oxide of Zn, Cd, In or tetravalent Sn in r²SCAN is often half the real one."], "caution": "Some of these results are doubtful; see the notes after them.", "structure": {"cell": {"a": 16.709, "b": 6.135, "c": 5.983}, "sites": [["Ba", "8c", 0.1089, 0.0153, 0], ["In", "4a", 0, 0, 0.4952], ["In", "4b", 0.25, 0.5633, 0.0263], ["O", "4b", 0.25, 0.6332, 0.3687], ["O", "8c", 0.0081, 0.7459, 0.2488], ["O", "8c", 0.1371, 0.0537, 0.4742]], "relaxed_in": "r²SCAN", "starting_structure": "a calculated one from the Materials Project"}, "values": {"host_band_gap_eV": 2.19, "stable_charges": [1, 0], "further_charges_may_be_stable": true, "transition_levels": [{"charges": "+1/0", "above_valence_band_eV": 2.17, "below_conduction_band_eV": 0.02, "kind": "shallow donor"}]}, "ground_state": {"method": "r²SCAN", "program": "our DFT code", "energy_above_hull_meV_per_atom": 1, "magnetic_order": "none"}, "notes_on_the_results": {"notes": ["VASP then ran HSE06 on two of the defect's structures and on the perfect cell, with the atoms held. Those are the states that were stable in r²SCAN or might become so, and the hybrid hasn't tested any other charge. The valence-band top is the perfect cell's highest level, moved by r²SCAN's step from its k-point to the true top, and the gap of 2.2 eV is HSE06's by our DFT code.", "As the Fermi level rises through the gap, the defect's charge goes from +1 to 0. (+1/0) is shallow: no deeper state of its electron was found, and a hydrogen-like model with a calculated band mass of 0.28 free-electron masses binds it by roughly 0.019 eV. No negative state was found to be stable in the gap.", "Counting from the valence-band top, the study from r²SCAN's energies, in the same gap, has (+1/0) shallow, about 0.019 eV from the conduction-band bottom by a hydrogen-like model.", "At a charge of +1, it has 8 O at 2.48 to 3.18 Å, where Ba had 8 O at 2.65 to 3.19 Å.", "In HSE06 some of the charge is in a band at a charge of 0, so that state is left out.", "Where La has a partly filled d or f shell, its levels are less sure, since its structures and spins are r²SCAN's, and a hybrid too can misplace such a shell. At a charge of −1 the extra electrons spread widely from each of the search's usual starting structures that settled in PBEsol, whose conduction band lies too low. So four distorted starting structures were relaxed again at a k-point where that band lies 0.65 eV higher. None gave a settled structure with those electrons localised in the gap. A DX centre isn't ruled out.", "These further numbers aren't settled. A state at a charge of 0 isn't counted, since some of the charge is in a band. If it is counted, then by HSE06's own states, at +1 and 0, (+1/0) lies 0.37 eV inside the conduction band. The energy of so spread an electron depends on the cell. At its one k-point, the perfect crystal's lowest empty level lies 0.56 eV above the conduction-band bottom, and the electron gains up to 0.09 eV by exchange with itself.", "The remaining notes are on the crystal's structure and ground state.", "Learned potentials relaxed some other structures of this formula and put them higher, and DFT didn't calculate them, so one may still be lower."]}, "run_times": {"this_property": ["Our DFT code, r²SCAN single point (18 atoms, 32 k-points): 19 s on 4 vCPUs (Intel Xeon Platinum 8375C).", "Our DFT code, HSE06 single point (18 atoms, 64 k-points): 1.8 min on 16 vCPUs (AMD EPYC).", "Our DFT code, r²SCAN single point with band energies (18 atoms, 64 k-points, bands at 4 k-points): 21 s on 4 vCPUs (AMD EPYC).", "Our DFT code, r²SCAN DFPT Γ-point phonons, permittivity and Born charges with their ground state (18 atoms, 72 k-points, further k-points of its own for the field's response): 2.1 min on 16 vCPUs (Intel Xeon).", "pydefect, finite-size charge corrections, 8 runs: 2 to 3 s each on 4 vCPUs, summing to 18 s.", "Its runs, timed or not, include those on the perfect crystal, and the semilocal search for the defect's structures."]}}